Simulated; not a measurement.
{"material": "amorphous Hf₅₆Ta₄₄ oxide", "family": "amorphous high-κ oxides", "design": {"base": "Hf", "second": "Ta", "second_percent": 44, "third": null, "third_percent": 0, "fourth": null, "fourth_percent": 0, "nitrogen": 0}, "nominal_atomic_percent": {"Hf": 17.39, "O": 68.94, "Ta": 13.66}, "method": "The learned potential PET-MAD-S 1.6 cooled 6 melts of about 102 atoms (starting temperature 4400 to 4500 K) at 96 to 99 K/ps, with its pressure corrected to DFT's, to 45% of their starting temperature, and then to 300 K in a few ps. r²SCAN+rVV10 then relaxed each glass's atoms and volume at 0 K. Springs kept the hot anions from pairing. So fast a quench leaves more disorder than a real glass has, and the composition may really crystallise or unmix. VASP then calculated the cells in r²SCAN+rVV10 at one k-point, without spin. A cell counts as relaxed if no force is over 0.15 eV/Å. A learned potential proposes how the ions follow a strain or a field, and directions in which it slides are pinned. That can leave one cell's modulus a fifth too high. The moduli are Voigt's averages, an upper bound. Neighbours are counted within 1.32 times the cation's usual distance to its three nearest anions, and their means are over the cations. The mean bond length averages each kind of bond's median. The formation energy is from the elements' crystals and molecules, whose runs had their own cutoff and k-meshes, with no correction. The electrons' responses are plain r²SCAN's. The spectrum is of independent electrons on a finer mesh, with the empty bands raised by HSE06's shift. Tauc's line is fitted where α is 30,000 to 200,000 per cm, and no gap is given where it ends well below the cells' lowest transitions. The index is at 633 nm, from ε∞ in a finite field, with that spectrum's dispersion.", "check_against_measurements": {"summary": "Against measurements on dense films and bulk glasses of oxides and oxynitrides, this method's mean error, and its root-mean-square error in a change, were: density 1% low and 5% (45 cases); Young's modulus 18% low and 21% (29 cases); index 1% high and 3% (34 cases); dielectric constant κ 3% low and 37% (76 cases); Tauc gap 13% low and 23% (31 cases, and 1 with no value). Over amorphous materials of all sorts, they were 1% high and 2% for 50 bond lengths, and 1% high and 13% for 53 coordination numbers. No formation energy or thermal conductivity was compared.", "properties": {"density": {"bar": "met", "least_change_taken_as_resolved": "12%"}, "Young's modulus": {"bar": "missed, with an error in a change of 21% (23% among films), against a bar of 11% and 64% for predicting no change", "least_change_taken_as_resolved": "26%"}, "refractive index": {"bar": "missed, with an error in a change of 4.1% among films, against a bar of 3.5% and 19% for predicting no change", "least_change_taken_as_resolved": "7%"}, "dielectric constant κ": {"bar": "missed, with an error in a change of 37% (45% among films), against a bar of 15% and 90% for predicting no change", "least_change_taken_as_resolved": "57%"}, "Tauc gap": {"bar": "missed, with an error in a change of 23%, against a bar of 9% and 39% for predicting no change", "least_change_taken_as_resolved": "26%"}, "mean bond length": {"bar": "missed, with an error in a change of 2.7% among films, against a bar of 2% and 22% for predicting no change", "least_change_taken_as_resolved": "4%"}, "mean coordination number": {"bar": "missed, with an error in a change of 13% (15% among films), against a bar of 10% and 69% for predicting no change", "least_change_taken_as_resolved": "17%"}}}, "density_g_per_cm3": {"mean": 8.395, "standard_error": 0.087, "cells": 6}, "youngs_modulus_gpa": {"mean": 108.473, "standard_error": 6.994, "cells": 6}, "refractive_index": {"mean": 2.065, "standard_error": 0.016, "cells": 4}, "static_dielectric_constant": {"mean": 17.756, "standard_error": 0.973, "cells": 4}, "tauc_gap_ev": {"mean": 5.021, "standard_error": 0.033, "cells": 4}, "mean_coordination": {"mean": 5.984, "standard_error": 0.057, "cells": 6}, "mean_bond_length_angstrom": {"mean": 2.043, "standard_error": 0.006, "cells": 6}, "formation_energy_ev_per_atom": {"mean": -3.381, "standard_error": 0.002, "cells": 6}, "reuss_lower_bound_on_youngs_modulus_gpa": 90.179, "neighbours": {"Hf": {"O": {"number": 6.206, "median_distance_angstrom": 2.099}}, "O": {"Hf": {"number": 1.566, "median_distance_angstrom": 2.099}, "Ta": {"number": 1.13, "median_distance_angstrom": 1.966}}, "Ta": {"O": {"number": 5.702, "median_distance_angstrom": 1.966}}}, "spectrum": {"note": "Near and below the gap it includes the defect states that so fast a quench leaves.", "photon_energy_ev": [4.0, 4.5, 5.0, 5.5, 6.0, 6.5, 7.0, 7.5, 8.0], "epsilon_2": [0.0, 0.0, 0.017, 0.459, 1.732, 3.45, 4.63, 5.149, 5.158]}, "notes_on_the_results": {"remarks": ["HSE06's highest filled and lowest empty levels at Γ, which may be a defect's, lie 4.91, 5.15, 4.98, 4.89 eV apart in the cells. It puts the six levels on each side of the gap 1.08 eV further apart, on average, than r²SCAN does.", "Tauc's line is fitted to the cells' mean r²SCAN spectrum of independent electrons, raised by that much, where α is 30,000 to 200,000 cm⁻¹. α first reaches 10,000 cm⁻¹ at 5.20 eV and 100,000 cm⁻¹ at 5.75 eV.", "The cells' own indices are 2.093, 2.031, 2.093, 2.043, and those cells' mean density is 8.339 g/cm³."]}, "run_times": ["melt and quench on the learned potential PET-MAD-S 1.6, 5 runs (100 to 103 atoms): 4,018 to 9,391 s each on 4 vCPUs (AMD EPYC, Intel Xeon).", "r²SCAN+rVV10 relaxation in VASP, 6 runs (100 to 103 atoms): 457 to 1,169 s each on 16 vCPUs (AMD EPYC, Intel Xeon).", "r²SCAN response to a field in VASP, 4 runs (100 to 103 atoms): 1,291 to 4,240 s each on 16 vCPUs (AMD EPYC, Intel Xeon).", "r²SCAN+rVV10 force constants in VASP, 4 runs (100 to 103 atoms): 570 to 1,103 s each on 16 vCPUs (AMD EPYC, Intel Xeon).", "r²SCAN+rVV10 elastic constants in VASP, 6 runs (100 to 103 atoms): 937 to 2,119 s each on 16 vCPUs (AMD EPYC, Intel Xeon).", "HSE06 levels in VASP, 4 runs (100 to 103 atoms): 231 to 431 s each on 16 vCPUs (AMD EPYC, Intel Xeon).", "r²SCAN optical spectrum in VASP, 4 runs (100 to 103 atoms): 544 to 1,282 s each on 16 vCPUs (AMD EPYC, Intel Xeon).", "melt and quench on the learned potential PET-MAD-S 1.6 (with VASP's single points, to correct its pressure) (103 atoms): 4,608 s on 4 vCPUs (Intel Xeon)."]}